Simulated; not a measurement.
{"formula": "Li3MnSbO6", "space_group": "C2", "property": "refractive index and optical absorption", "method": {"name": "r²SCAN+U by independent particles, moved to HSE06's gap, without excitons, local fields, phonons or spin–orbit coupling", "program": "dft", "known_error": "We have no test on magnets, and in our tests on 54 other crystals with direct gaps over 1.2 eV, it missed the refractive index measured below the gap by 3% on average."}, "notes": ["In a magnet one shift for all transitions is crude, and those within an ion's own shell, which colour many such crystals, are missing. If p, d or f levels of Sb form a band edge, spin–orbit coupling mixes them, which can brighten a weak or forbidden transition, though not one that parity forbids, and can shrink the spread between polarisations.", "The onsets share the error of HSE06's gap. In our tests on 44 magnetic insulators of 3d metals, HSE06 missed the measured gap, mostly an edge of absorption, by 0.7 eV on average, and was usually too wide.", "The remaining notes are on the crystal's structure and ground state.", "In our tests on oxides, the gap in r²SCAN with a U missed measured ones by 0.5 eV on average, and was about as often too wide as too narrow.", "r²SCAN+U can choose the wrong magnetic order, or give one to a crystal that really has none."], "caution": "The crystal's structure or ground state is in some doubt; see the notes after the results.", "values": {"refractive_index_at_long_wavelengths": 1.99, "electronic_permittivity": 3.95, "refractive_index_at_589_nm": 2.05, "refractive_index_at_589_nm_by_polarisation": {"perpendicular to the ab plane": 1.93, "along a": 2.09, "along b": 2.12}, "birefringence_at_long_wavelengths": 0.158, "birefringence_at_589_nm": 0.182, "abbe_number": 22, "onset_of_direct_absorption_at_1_per_μm_eV": 4.35, "onset_above_band_gap_eV": 0.16, "onset_of_direct_absorption_at_10_per_μm_eV": 4.44, "direct_absorption_at_589_nm_per_μm": 0, "efficiency_of_an_ideal_solar_cell_0.5_μm_thick_by_direct_absorption_percent": 0.0}, "structure": {"cell": {"a": 5.118, "b": 8.776, "c": 5.128, "beta": 107.35}, "sites": [["Li", "2a", 0, 0, 0], ["Li", "2a", 0, 0.3255, 0], ["Li", "2b", 0, 0.4609, 0.5], ["Mn", "2b", 0, 0.1287, 0.5], ["Sb", "2b", 0, 0.7904, 0.5], ["O", "4c", 0.2012, 0.961, 0.725], ["O", "4c", 0.2283, 0.2821, 0.7104], ["O", "4c", 0.2423, 0.1356, 0.2841]], "relaxed_in": "r²SCAN+U (U = 1.7 eV on Mn)", "starting_structure": "a calculated one from the Open Quantum Materials Database"}, "ground_state": {"method": "r²SCAN+U", "program": "dft", "energy_above_hull_meV_per_atom": 48, "magnetic_order": "antiferromagnetic"}, "notes_on_the_results": {"notes": ["Every transition is moved up by 1.24 eV, which makes the least direct gap 4.35 eV, as in HSE06. The band gap in HSE06 is 4.19 eV, and without phonons nothing is absorbed between the two.", "The transition across r²SCAN+U's least direct gap is weak: its Kane energy 2|p|²/m is 0.15 eV, as a mean over polarisations. The first transition at that point whose mean Kane energy is 1 eV or more lies 2.73 eV higher. But absorption is strong just above that gap, so the transition across the least direct gap doesn't describe the edge.", "Some polarisation reaches 1 per μm at 4.35 eV, and at 4.44 eV all of them do, a spread of 0.09 eV. The first polarisation lies along b and the last at 19° from c, 86° apart.", "Up to 11 eV, the mean ε₂, smoothed by 0.1 eV, has peaks of 4.0 at 5.4 eV and 4.8 at 6.8 eV.", "The remaining notes are on the crystal's structure and ground state.", "Another structure of this formula, one from OQMD in space group C2 too but with its atoms arranged differently, lies 8 meV per atom below the crystal."]}, "run_times": {"this_property": ["HSE06 single point with band energies (22 atoms, 32 k-points, bands at 4 k-points, spin-polarised): 38 s on 16 vCPUs (AMD EPYC).", "r²SCAN+U single point with independent-particle optics (22 atoms, 180 k-points, 139 bands, k·p interpolation between the k-points, spin-polarised): 85 s on 16 vCPUs (AMD EPYC).", "r²SCAN+U single point with independent-particle optics (22 atoms, 180 k-points, 1 k-point for the optics, 42 empty bands, spin-polarised): 34 s on 16 vCPUs (AMD EPYC).", "Together these used 42 vCPU-minutes."]}}